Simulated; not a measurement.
{"formula": "Ag5Zn2F12", "space_group": "C2/m", "property": "orbital make-up of the electronic states", "method": {"name": "r²SCAN, with Löwdin's projections of the states", "program": "our DFT code", "known_error": "In our tests on 61 crystals, our DFT code and VASP agreed within 0.05 eV on a centre and 1 point on a share nine times in ten, but another choice of orbitals often changes a share by 10 to 60% of itself, and typically moves a centre by 0.1 eV, or by 0.3 for an early metal's d and 0.7 for a metal's p."}, "notes": ["Our DFT code projects the states on free atoms' orbitals, made orthogonal by Löwdin's method, and our own script averages over energy, so counts and shares are approximate.", "A shell's centre is the mean energy of the middle 80% of its filled states, over all its element's atoms, and its marks are the means around their 10% and 90% points. Its count includes its share of the bonds, so a formally empty shell has one too.", "What a shell has below the lowest energy that is counted, as in the 2s bands of N, O and F, is left out, so its count can be short.", "In our tests against measurement (in arXiv:1505.05245 and arXiv:2007.11150), r²SCAN put the d states of Zn and Cd 1.6 to 3.2 eV too high.", "Energies are from the valence-band top, and states are counted down to −12 eV, or −17 for Zn 3d. A shell may have gaps between its marks, so its centre is a mean and needn't be a level. Weight in a distant band can pull a mark far out, and the centre too.", "The shares of the highest filled and the lowest empty state are means over any states that are degenerate with them. Those within 0.3 eV can differ, since a flatter band nearby can outweigh that state.", "The rest of the states lies in shells that aren't named, such as most elements' outer s, or in no orbital, as between the atoms. Most metals' empty p shells aren't projected on, so their neighbours' counts and shares take in part of that weight.", "The remaining notes are on the crystal's structure and ground state.", "r²SCAN can choose the wrong magnetic order, or give one to a crystal that really has none."], "caution": "The crystal's structure or ground state is in some doubt; see the notes after the results.", "structure": {"cell": {"a": 12.409, "b": 6.036, "c": 7.321, "beta": 104.73}, "sites": [["Ag", "2a", 0, 0, 0], ["Ag", "4i", 0.2925, 0, 0.6526], ["Ag", "4i", 0.3297, 0, 0.1276], ["Zn", "4h", 0, 0.2434, 0.5], ["F", "4i", 0.0391, 0, 0.3457], ["F", "4i", 0.4757, 0, 0.6664], ["F", "8j", 0.1331, 0.2405, 0.0442], ["F", "8j", 0.1634, 0.2683, 0.6477]], "relaxed_in": "r²SCAN", "starting_structure": "a calculated one from the Alexandria database"}, "values": {"filled_shells": {"Ag 4d": {"electrons_per_atom": 9.6, "centre_eV": -1.77, "lower_mark_eV": -4.6, "upper_mark_eV": -0.3}, "Zn 3d": {"electrons_per_atom": 10.0, "centre_eV": -3.94, "lower_mark_eV": -5.6, "upper_mark_eV": -1.8}, "F 2p": {"electrons_per_atom": 5.7, "centre_eV": -3.73, "lower_mark_eV": -5.6, "upper_mark_eV": -1.3}}, "shares_within_0.3_eV_of_the_valence_band_top_percent": {"Ag 4d": 74, "F 2p": 23, "Zn 3d": 1, "the rest": 2}, "shares_within_0.3_eV_of_the_conduction_band_bottom_percent": {"Ag 4d": 61, "F 2p": 36, "the rest": 3}, "shares_of_the_highest_filled_state_percent": {"Ag 4d": 71, "F 2p": 26, "Zn 3d": 1, "the rest": 2}, "shares_of_the_lowest_empty_state_percent": {"Ag 4d": 63, "F 2p": 34, "the rest": 3}}, "ground_state": {"method": "r²SCAN", "program": "our DFT code", "energy_above_hull_meV_per_atom": 32, "magnetic_order": "antiferromagnetic", "kind_of_order_is_decided_in_this_method": false}, "notes_on_the_results": {"notes": ["The remaining notes are on the crystal's structure and ground state.", "The magnetic order is undecided, since the lowest states are too close to rank with confidence.", "Without a U, the gap in r²SCAN of a compound with moments on an open d shell can be several times too narrow."]}, "run_times": {"this_property": ["Our DFT code, r²SCAN single point with density of states (38 atoms, 6×6×6 k-mesh, 11×11×11 k-mesh for the density of states, spin-polarised): 7.0 min on 16 vCPUs (AMD EPYC)."]}}